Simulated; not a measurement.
{"formula": "CaY5Se6", "space_group": "C2/m", "property": "surface energy and work function", "of": {"face": "(1 0 -1)", "termination": "CaY5Se6, with CaY5Se6 at 2.89 Å beneath it as cut"}, "method": {"name": "r²SCAN on a slab", "program": "dft", "known_error": "In our r²SCAN tests, work functions were 0.2 eV too low on average and up to 0.7 (37 faces of 16 crystals), and five elements' mean surface energies within 21% of measurement; compounds' are untested."}, "notes": ["The surface stress is rough: in our test on one face of a metal, it went from 0.8 to 1.9 N/m with the mesh and the thickness.", "The cut breaks 10.0 Y–Se (2.88 to 2.89 Å) and 2.0 Ca–Se (2.88 Å) bonds per nm², for the two new faces together.", "The slab is bare and stoichiometric. A learned potential (PET-OMat) chose its cut and starting positions, from which r²SCAN relaxed it. A reconstruction may have been missed, and no other thickness was tried."], "values": {"surface_energy_J_per_m2": 0.52, "work_function_eV": 2.51, "tensile_surface_stress_averaged_over_directions_N_per_m": 1.9, "outer_atoms_move_out_from_slab_middle_A": {"Se": {"least": 0.17, "greatest": 0.32}, "Y": -0.22, "Ca": -0.03}}, "structure": {"cell": {"a": 7.053, "b": 12.279, "c": 7.084, "beta": 109.46}, "sites": [["Ca", "2a", 0, 0, 0], ["Y", "2d", 0, 0.5, 0.5], ["Y", "4g", 0, 0.3325, 0], ["Y", "4h", 0, 0.1656, 0.5], ["Se", "4i", 0.2507, 0, 0.752], ["Se", "8j", 0.2495, 0.3335, 0.7485]], "relaxed_in": "r²SCAN", "starting_structure": "a calculated one from the Alexandria database", "slab": {"atoms": 48, "thickness_A": 11.5, "surface_cell": {"a": 8.16, "b": 12.28, "gamma": 90.0}}}, "ground_state": {"method": "r²SCAN", "program": "dft", "energy_above_hull_meV_per_atom": 10, "magnetic_order": "none"}, "run_times": {"this_property": ["The learned potential PET-OMat, first guess at the structure, which DFT may not use (12 atoms): 10 s on 4 vCPUs (Intel Xeon).", "The learned potential PET-OMat, screening and relaxations of candidate slabs, 3 runs (at most 112 atoms): from 35 s (1 face) to 3.6 min (17 faces) on 16 vCPUs, summing to 5.1 min.", "r²SCAN relaxation in a fixed cell, 4 runs (cell with vacuum): from 68 s (24 atoms, 36 k-points, 6 steps) to 3.9 min (48 atoms, 18 k-points, 5 steps) on 16 vCPUs (Intel Xeon), summing to 8.5 min.", "r²SCAN single point, 8 runs: from 33 s (12 atoms, 640 k-points) to 3.1 min (48 atoms, 35 k-points, cell with vacuum) on 16 vCPUs (Intel Xeon), summing to 15 min.", "Together these used 7.5 vCPU-hours.", "These runs were for 4 cuts of its faces together."]}}